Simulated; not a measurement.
{"formula": "Rb3Co(NO3)Cl4", "space_group": "Pnma", "property": "magnetic ordering temperature, exchange couplings and magnons", "method": {"name": "r²SCAN+U (U = 2.3 eV on Co) fit to collinear orders' energies, with a classical Monte Carlo", "program": "The DFT code and UppASD 6.0.2", "known_error": "On oxides and fluorides with a U it was mostly too low, and came within a quarter of the measured ordering temperature for 7 of 9 in our first test but only 1 of 11 in a second, where it gave 0.1 to 2 times the measured one, and it was far too high for a ferromagnetic iodide."}, "notes": ["These values belong to the calculated collinear order, which may well not be the real one, and another order would have others.", "The couplings are from the energies of collinear orders, with the relaxed crystal held. 12 runs were made, in cells of up to 96 atoms. The k-meshes have 4 to 9 points.", "The magnons are from linear spin-wave theory without anisotropy.", "The Curie–Weiss temperature is much rougher than an ordering temperature, and can have the wrong sign where couplings compete.", "A coupling's neighbours are the number of such pairs that an atom of its first site has, on average.", "With the same couplings, quantum spins S would have mean-field and Curie–Weiss temperatures (S + 1)/S times as large as these classical ones.", "With a U the couplings and magnons may still be too strong. Classical spins order too low, which can hide that in the temperature.", "The remaining notes are on the crystal's structure and ground state.", "In our tests on five chlorides and bromides, the gap in r²SCAN with a U was up to 1.5 eV too narrow.", "r²SCAN+U can choose the wrong magnetic order, or give one to a crystal that really has none."], "caution": "The crystal's structure or ground state is in some doubt; see the notes after the results.", "structure": {"cell": {"a": 9.376, "b": 10.111, "c": 12.509}, "sites": [["Rb", "4c", 0.0842, 0.25, 0.0336], ["Rb", "8d", 0.1194, 0.5051, 0.3197], ["Co", "4c", 0.1787, 0.25, 0.5905], ["N", "4c", 0.3405, 0.25, 0.2732], ["Cl", "4c", 0.1232, 0.25, 0.7689], ["Cl", "4c", 0.4708, 0.25, 0.005], ["Cl", "8d", 0.197, 0.563, 0.0536], ["O", "4c", 0.2147, 0.25, 0.239], ["O", "8d", 0.0981, 0.6425, 0.7916]], "relaxed_in": "r²SCAN+U (U = 2.3 eV on Co)", "starting_structure": "a measured one from the Crystallography Open Database"}, "values": {"neel_temperature_K": 0.93, "mean_field_temperature_K": 1.3, "curie_weiss_temperature_K": -0.91, "model_keeps_the_order": true, "magnon_bandwidth_meV": 0.26, "fastest_magnon_speed_km_per_s": 0.15, "slowest_magnon_speed_km_per_s": 0.08, "mean_spins_with_what_they_induce_μB": {"Co": 3.0}, "chief_couplings": [{"pair": "Co–Co", "distance_Å": 6.16, "neighbours": 2, "spins": "parallel", "J_meV": 0.03}, {"pair": "Co–Co", "distance_Å": 6.47, "neighbours": 2, "spins": "opposed", "J_meV": -0.06}, {"pair": "Co–Co", "distance_Å": 8.15, "neighbours": 4, "spins": "opposed", "J_meV": 0.0}, {"pair": "Co–Co", "distance_Å": 8.18, "neighbours": 2, "spins": "opposed", "J_meV": -0.08}]}, "ground_state": {"method": "r²SCAN+U", "program": "dft", "energy_above_hull_meV_per_atom": 0, "magnetic_order": "antiferromagnetic", "kind_of_order_is_decided_in_this_method": false}, "notes_on_the_results": {"notes": ["They are fitted to E = −Σ J e·e over pairs of unit vectors, so a positive J favours parallel spins. There are 5 couplings, out to 9.4 Å, which take in those of longer bonds. Of the couplings, 1 is too small to tell from none, and taken as none. The fit misses the energies by 0.01 meV per spin, where those energies span 0.32 meV per spin.", "All of one atom's couplings add up to: Co +0.34 meV. In such a sum each counts as positive where it favours this order. In the model, parallel spins lie 0.29 meV per spin above this order, with the structure held.", "In the model this order is stable against every small turn, so no spiral, canting or other order lies lower.", "The remaining notes are on the crystal's structure and ground state.", "The magnetic order is undecided, since the lowest states are too close to rank with confidence."]}, "run_times": {"this_property": ["r²SCAN+U single point, 12 runs (spin-polarised): from 18 s (48 atoms, 8 k-points) to 61 s (96 atoms, 9 k-points) on 16 vCPUs (AMD EPYC), summing to 7.7 min.", "UppASD, classical Heisenberg Monte Carlo temperature scan with the model's ground state and spin waves (4 spins and 20 couplings per cell, supercells of some thousands of spins): 21 s on 16 vCPUs (AMD EPYC).", "Together these used 2.2 vCPU-hours."]}}